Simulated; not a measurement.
{"property": "adsorption energy", "adsorbate": "GaMe3", "adsorbate_name": "trimethylgallium", "adsorbate_formula": "C3H9Ga", "surface": "bare β-Ga₂O₃(010)", "series": ["Adsorption of compounds of Ga on bare β-Ga₂O₃(010), changing the ligands", "Adsorption of GaMe3 on bare oxides, changing the oxide", "Adsorption of GaMe3 on β-Ga₂O₃(010), changing how the surface is ended"], "definition": "The energy of the slab with one adsorbate, less those of the relaxed clean slab and the free adsorbate, so that a negative one means binding. It has no zero-point, thermal or spin–orbit term.", "method": "Plane-wave PAW DFT, with a dipole correction and Gaussian smearing of 0.01 eV, extrapolated to none. r²SCAN+rVV10 relaxed the slabs at a cutoff of 570 eV with the Γ point. rev-vdW-DF2, RPBE-D3, HSE06-D3 and ωB97M-V are self-consistent single points on those structures, at 510 eV (570 for ωB97M-V). D3 is the dftd3 library's, with zero damping for RPBE and Becke–Johnson damping for HSE06. The free adsorbate is in a box, at Γ, relaxed from a conformer that the learned potential OrbMol chose. The DFT code's cutoffs are the middle of a smooth edge, and its single points have its search for lower electronic states. The slab's runs have no spin, and that with the adsorbate was tested for a magnetic state.", "slab": "The slab was cut from the bulk crystal, with 6 planes, of which the lowest 2 are held. Its back is bare and relaxed. Its cell has 48 Ga and 72 O, and one adsorbate on one side, which is 0.73 per nm².", "search": "The learned potential PET-MAD with D3 and another learned potential proposed poses from 240 starts and 48 further moves. DFT took a few steps in 12 trials, and went on to relax 6. The search was for the whole molecule, and didn't look for its reactions, whose products may lie much lower. Starts were put in contact, so a barrier may lie between the gas and a structure here.", "known_errors": "Against 25 measured energies of small molecules on bare MgO, TiO₂ and ZnO, r²SCAN+rVV10 passed our check. It missed them by 0.12 eV on average (20% of their mean), always binding too strongly, and changes between like cases by 0.08 eV (23%). The other methods' errors in the energies were 9% in rev-vdW-DF2, 17% in RPBE-D3, 24% in HSE06-D3 and 19% in ωB97M-V. None of those adsorbates had Ga, so this case counts as unchecked. In 76 adsorptions of molecules on silicon and, less often, its oxide and nitride, mostly weak ones, the mean differences from our values corrected to CCSD(T) were 8% (0.05 eV) for r²SCAN+rVV10, 10% for rev-vdW-DF2, 12% for ωB97M-V, 15% for RPBE-D3 and 17% for HSE06-D3. In 70 random cases, two searches that were at least as thorough as this one differed by over 0.05 eV in five (by up to 1.2 eV, or about 50%), and in a sixth only one of them found a minimum with the molecule whole. So a lower structure is missed in a few per cent or more. In 25 cases, 1.3 to 2 times the area moved the energy by 0.02 eV on average (1%), and 0.19 at most. In 27 cases on nine crystalline faces, a slab half as thick again moved it by 0.01 eV on average (1%) and 0.08 at most, but on rutile TiO₂(110) the thickness moved it by up to 0.3 eV (12%).", "notes": ["The energies here count from a higher, metastable form."], "adsorption_energy_eV": {"r²SCAN+rVV10": -1.53, "rev-vdW-DF2": -1.12, "RPBE-D3": -0.87, "HSE06-D3": -1.46, "ωB97M-V": -1.48}, "agreement": "The 5 functionals agree on the sign. They span 0.66 eV, or 43% of r²SCAN+rVV10's value.", "lower_product_from_another_start": {"about": "So in r²SCAN+rVV10 the whole adsorbate is at best metastable. The barrier to this wasn't calculated and may be high, and other products may lie lower.", "binding": "It is split into C2H6Ga (bonded to the surface's O) and CH3 (bonded to the surface's Ga). Within the adsorbate 1 Ga–C bond opened. Within the slab 1 Ga–O bond opened.", "energy_from_the_same_zero_eV": {"r²SCAN+rVV10": -3.57, "rev-vdW-DF2": -3.12, "RPBE-D3": -2.86, "HSE06-D3": -3.55, "ωB97M-V": -3.57}}, "log10_of_the_desorption_rate_per_s": {"about": "Only an estimate, which takes the binding energy for the barrier. Its prefactor of 1e16 per second is assumed, and could be off by two or three powers of ten. Each 0.1 eV of error in the energy is about another, and r²SCAN+rVV10 mostly binds too strongly, so the true rate is probably higher, and may lie outside the range. A reaction may come first.", "150 °C": {"r²SCAN+rVV10": -2, "range_over_the_functionals": [-2, 6]}, "300 °C": {"r²SCAN+rVV10": 3, "range_over_the_functionals": [3, 8]}}, "in_r²SCAN+rVV10": {"geometry": {"about": "A bond here is a distance within 0.4 Å of the sum of two covalent radii, or 0.3 Å with H.", "binding": "Its Ga is bonded to 1 O of the surface.", "bonds_to_the_surface": {"adsorbate Ga (which had bonds to 3 C) to surface O (which had bonds to 2 Ga)": {"ang": [2.04], "bond_index_ICOBI": [0.39]}}, "height_of_its_lowest_Ga_over_the_outermost_O_ang": 1.99, "its_most_changed_bonds_free_and_adsorbed_ang": {"Ga–C": [[1.96, 2.002], [1.96, 1.987], [1.96, 1.975]], "C–H": [[1.093, 1.104], [1.09, 1.101], [1.093, 1.101], [1.092, 1.098]]}, "angles_free_and_adsorbed_deg": {"at its bonded Ga": [[119.9, 120.0, 120.1], [108.8, 119.8, 124.3]]}, "largest_move_in_the_slab_but_for_H_ang": {"O": 0.11}, "shortest_distance_to_its_periodic_images_ang": 6.57}, "parts_of_the_energy_eV": {"straining_the_slab": 0.23, "straining_the_adsorbate": 0.37, "joining_the_two_in_those_shapes": -2.13}, "rVV10's_term_within_the_whole_eV": -0.45, "bader_charges_e": {"net_on_the_adsorbate's_atoms": 0.06, "at_its_closest_bonds_before_and_after": {"adsorbate Ga (which had bonds to 3 C)": [1.31, 1.44], "surface O (which had bonds to 2 Ga)": [-1.23, -1.29]}}, "dipole_of_the_free_adsorbate_debye": 0.0, "shift_of_the_vacuum_level_on_adsorption_eV": -0.16, "structure": {"about": "In Å, from the slab's nearest atom, with z along the outward normal.", "cell_ang": [[11.595, 0.0, 0.0], [-2.913, 11.854, 0.0], [0.0, 0.0, 29.0]], "adsorbate": ["Ga 0.01 0.43 2.00", "C -1.66 1.40 2.43", "H -1.71 2.31 1.80", "H -1.62 1.79 3.45", "H -2.56 0.80 2.32", "C 0.33 -1.48 2.44", "H 0.48 -1.62 3.51", "H 1.25 -1.86 1.98", "H -0.51 -2.15 2.19", "C 1.53 1.72 2.00", "H 1.26 2.29 1.10", "H 1.57 2.46 2.80", "H 2.49 1.20 1.95"], "nearest_atoms_of_the_slab": ["O 0.00 0.00 0.00", "Ga 2.89 1.88 -0.27", "O 2.96 0.10 -0.01", "O -2.83 0.09 0.00", "Ga -2.88 1.84 -0.33", "O -0.15 4.07 0.04", "O -2.79 3.70 -0.01", "O 3.03 3.77 -0.06", "Ga 0.08 -1.79 -0.32", "Ga 1.46 4.59 -0.33", "O -0.01 -3.64 -0.03", "O 1.58 2.06 -1.65", "Ga 0.04 1.07 -1.49", "O 3.15 -3.94 0.04", "O -1.49 2.12 -1.62", "Ga 1.54 -4.47 -0.33", "O -2.65 -3.91 0.04", "O 1.40 -1.92 -1.66", "Ga -1.29 4.11 -1.43", "O -1.32 -2.01 -1.62"]}}, "orbital_levels_from_the_vacuum_eV": {"about": "A thin slab's edges differ from a thick crystal's, and may be those of either face. An empty level within 1.2 eV of the vacuum is left out.", "r²SCAN+rVV10": {"clean_slab_over_the_whole_zone": {"highest_filled": -6.41, "lowest_empty": -4.49}, "free_adsorbate": {"highest_filled": -6.41}, "with_the_adsorbate_on_the_mesh": {"highest_filled": -6.2, "lowest_empty": -4.29, "shares_of_those_on_the_adsorbate": [0.88, 0.02]}}, "HSE06": {"clean_slab_over_the_whole_zone": {"highest_filled": -7.19, "lowest_empty": -4.08}, "free_adsorbate": {"highest_filled": -7.02}, "with_the_adsorbate_on_the_mesh": {"highest_filled": -6.72, "lowest_empty": -3.92, "shares_of_those_on_the_adsorbate": [0.92, 0.02]}}}, "runs_below": "They are those on the slab with its adsorbate, and any that ran out of memory. The references' had like inputs, and are left out with their warnings. The first steps were stopped after six on purpose, which the DFT code can call a failure.", "run_times": ["relaxations with a learned potential, and not DFT (133 atoms): 49 s on one shared H100.", "search for poses with the learned potential PET-MAD-S 1.6.0 and D3 (133 atoms): 1,351 s on 16 vCPUs (AMD EPYC).", "r²SCAN+rVV10 first steps from several poses in the DFT code, 4 runs (133 atoms): 259 to 498 s each on 8 vCPUs (AMD EPYC).", "r²SCAN+rVV10 relaxation, 6 runs (133 atoms): 123 to 537 s each on 8 vCPUs (AMD EPYC).", "r²SCAN+rVV10 single point, 2 runs (133 atoms): 163 to 388 s each on 8 vCPUs (AMD EPYC).", "rev-vdW-DF2 and RPBE single points, 2 runs (133 atoms): 62 to 67 s each on 8 vCPUs (AMD EPYC).", "HSE06 single point, 2 runs (133 atoms): 16 to 20 s each on one H200.", "ωB97M-V single point, 2 runs (133 atoms): 21 to 23 s each on one H200."]}